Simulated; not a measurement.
{"formula": "LaNi5Zn7", "space_group": "Imm2", "property": "relaxed structure and formation energy", "method": {"name": "r²SCAN", "program": "dft", "known_error": "On alloys and other crystals with few anions or none in our tests, it missed measured formation enthalpies by 0.05 eV per atom and volumes by 1.5% on average. Its competing phases and elements may have used any of our builds. Put on one zero, their energies agreed within 0.13 meV per atom in nine of ten, but about one magnetic run in fifty ended in another state."}, "notes": ["A learned potential took the relaxation's first steps, and DFT finished it. No distortion of lower symmetry was looked for, except any that an order of spins or orbitals brings, so the crystal may be unstable against one.", "The hull is built from a list of measured and predicted phases of these elements, in the same method. Most of those were relaxed by a learned potential and then loosely by DFT, which in a few left the potential's cell as it was.", "In our tests the cohesive energies of 22 transition metals missed by 0.4 eV per atom on average, and a compound carries its elements' errors in proportion.", "The states at the Fermi level are averaged over about 0.1 eV.", "A label such as Ni1 counts that element's sites, in the structure's order.", "The formation energy is relative to double hcp La, ferromagnetic fcc Ni and hcp Zn.", "Our list of phases has no other structure of this formula, so none was compared."], "structure": {"cell": {"a": 4.965, "b": 8.571, "c": 8.485}, "sites": [["La", "2a", 0, 0, 0], ["Ni", "2b", 0, 0.5, 0.2851], ["Ni", "8e", 0.2486, 0.2508, 0.765], ["Zn", "2a", 0, 0, 0.3548], ["Zn", "2a", 0, 0, 0.6599], ["Zn", "2b", 0, 0.5, 0.7474], ["Zn", "4d", 0, 0.2772, 0.5116], ["Zn", "4d", 0, 0.3514, 0.0265]], "relaxed_in": "r²SCAN", "before_relaxation": {"source": "a calculated one from the Alexandria database", "space_group": "Imm2", "cell": {"a": 5.044, "b": 8.658, "c": 8.601}, "sites": [["La", "2a", 0, 0, 0], ["Ni", "2b", 0, 0.5, 0.2893], ["Ni", "8e", 0.2485, 0.2503, 0.7665], ["Zn", "2a", 0, 0, 0.3542], ["Zn", "2a", 0, 0, 0.6611], ["Zn", "2b", 0, 0.5, 0.7471], ["Zn", "4d", 0, 0.2799, 0.513], ["Zn", "4d", 0, 0.3501, 0.0279]]}}, "values": {"formation_energy_eV_per_atom": -0.264, "energy_above_hull_meV_per_atom": 43, "cohesive_energy_eV_per_atom": 3.15, "band_gap_eV": 0.0, "states_at_fermi_level_per_eV_per_atom": 0.4, "unenhanced_sommerfeld_coefficient_mJ_per_K2_per_mol_of_atoms": 0.94, "density_g_per_cm3": 8.19, "volume_Å3_per_atom": 13.89, "magnetic_order": "none", "dimensions_of_bonding": 3, "is_polar": true, "nearest_neighbours_Å": {"Ni–Zn": 2.45, "Ni–Ni": 2.47, "Zn–Zn": 2.55, "La–Zn": 2.89}, "neighbours": {"La": "10 Zn at 2.89 to 3.25 Å and 10 Ni (2 at 3.08, 4 at 3.18 and 4 at 3.34 Å)", "Ni1": "4 Ni at 2.49 Å, 6 Zn (2 at 2.54, 2 at 2.70 and 2 at 2.71 Å) and 2 La at 3.08 Å [distorted icosahedron]", "Ni2": "7 Zn at 2.45 to 2.68 Å, 3 Ni (1 at 2.47, 1 at 2.49 and 1 at 2.50 Å) and 2 La at 3.18 and 3.34 Å [icosahedron]", "Zn1": "9 Zn (5 at 2.59 to 2.72 and 4 at 3.15 Å), 4 Ni at 2.59 Å and 1 La at 3.01 Å", "Zn2": "7 Zn (1 at 2.59, 2 at 2.69 and 4 at 3.01 Å), 6 Ni (4 at 2.63 and 2 at 2.70 Å) and 1 La at 2.89 Å", "Zn3": "4 Ni at 2.47 Å, 6 Zn (2 at 2.64, 2 at 2.69 and 2 at 2.77 Å) and 2 La at 3.25 Å [distorted icosahedron]", "Zn4": "5 Ni (2 at 2.45, 2 at 2.49 and 1 at 2.71 Å), 5 Zn (1 at 2.69, 3 at 2.72 and 1 at 2.77 Å) and 2 La at 3.13 Å [distorted icosahedron]", "Zn5": "5 Ni (2 at 2.53, 1 at 2.54 and 2 at 2.68 Å), 8 Zn at 2.55 to 3.15 Å and 1 La at 3.02 Å"}, "lowest_mixture_of_other_formulas": [{"formula": "NiZn", "space_group": "P4/mmm", "share_of_atoms": 0.365, "formation_energy_eV_per_atom": -0.254, "structure_is_from": "the Materials Project"}, {"formula": "LaNi2Zn9", "space_group": "I4_1/amd", "share_of_atoms": 0.346, "formation_energy_eV_per_atom": -0.315, "structure_is_from": "Alexandria"}, {"formula": "LaNi3Zn2", "space_group": "P6/mmm", "share_of_atoms": 0.288, "formation_energy_eV_per_atom": -0.365, "structure_is_by_analogy": true}], "energy_above_that_mixture_meV_per_atom": 43}, "notes_on_the_results": {"notes": ["The relaxed crystal is itself among the listed phases, one from Alexandria.", "No lower state came from starting with parallel or opposed spins."]}, "run_times": {"relaxation_and_ground_state": ["The learned potential PET-OMat, first guess at the structure, which DFT may not use (13 atoms): 9 s on 4 vCPUs (Intel Xeon).", "r²SCAN single point, 7 runs (13 atoms): from 21 s (45 k-points, spin-polarised) to 69 s (180 k-points, spin-polarised, light settings) on 4 vCPUs (Intel Xeon), summing to 5.0 min.", "r²SCAN single point, 5 runs: from 12 s (13 atoms, 180 k-points, spin-polarised, light settings) to 28 s (26 atoms, 96 k-points, spin-polarised, light settings) on 16 vCPUs (AMD EPYC), summing to 1.7 min.", "r²SCAN relaxation (13 atoms, 256 k-points, 5 steps): 16 s on 16 vCPUs (AMD EPYC).", "r²SCAN relaxation (13 atoms, 500 k-points, 4 steps): 4 s on one H100 GPU.", "r²SCAN single point with band energies (13 atoms, 256 k-points, bands at 228 k-points): 30 s on 16 vCPUs (Intel Xeon).", "Together these used 60 vCPU-minutes and 4 s of an H100."]}}